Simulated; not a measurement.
{"formula": "NiPTe", "space_group": "Pmn2_1", "property": "band gap", "method": {"name": "HSE06, without phonons or spin–orbit coupling", "program": "dft", "known_error": "In our tests HSE06 closed several narrow gaps, of up to 0.3 eV, and an optical one of 0.75 eV. A zero can also be false where the real crystal has a lower symmetry."}, "notes": ["The calculation keeps the crystal's symmetry, so it could miss a gap that needs orbitals or charges to order, or atoms to pair."], "structure": {"cell": {"a": 3.722, "b": 4.914, "c": 5.922}, "sites": [["P", "2a", 0, 0.0312, 0], ["Ni", "2a", 0, 0.2045, 0.3628], ["Te", "2a", 0, 0.454, 0.7423]], "relaxed_in": "r²SCAN", "starting_structure": "a guess, made by putting other elements into a known structure and scaling its cell"}, "values": {"band_gap_eV": 0.0, "band_gap_with_spin_orbit_eV": null}, "ground_state": {"method": "r²SCAN", "program": "dft", "energy_above_hull_meV_per_atom": 161, "band_gap_eV": 0.0, "band_gap_with_spin_orbit_eV": 0.0, "magnetic_order": "none"}, "notes_on_the_results": {"notes": ["HSE06 with spin–orbit coupling wasn't run, since so plain a metal would have no gap with it either."]}, "run_times": {"this_property": ["HSE06 single point with band energies (6 atoms, 180 k-points, bands at 10 k-points): 22 s on 16 vCPUs (AMD EPYC).", "HSE06 single point (6 atoms, 180 k-points): 17 s on 16 vCPUs (AMD EPYC).", "Together these used 10 vCPU-minutes."]}}